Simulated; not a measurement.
{"material": "amorphous SiO₂/largely crystalline HfO₂ with an oxide layer of 50% Nb and 50% Tm", "family": "dipole layers between amorphous silica and largely crystalline hafnia", "design": {"dopant": "Tm", "codopant": "Nb", "share": 50}, "added_cations_1e14_per_cm2": {"Nb": 3.63, "Tm": 3.63}, "method": "Learned potentials made this structure. NEP89 quenched the two films, and PET-MAD relaxed them, and then, with every mass set to 25 u, melted the middle of the stack at 5000 K, held it at 3200 K for 4.5 ps, cooled it to 1400 K in 9 ps and then to 100 K, and relaxed it. r²SCAN in our DFT code at 500 eV (PAW, Γ point, dipole correction) then relaxed it for up to 12 steps, towards 0.12 eV/Å. Atoms tagged 0 stayed where the potentials put them, and those tagged 2 moved as one body. The undoped stacks' and crystalline oxides' values were calculated beforehand in our DFT code, with the same PAW files. A threshold shift is the vacuum step of a blank, which is the same stack with a layer of HfO₂, less this stack's. The learned potential is poor for open 4f shells, so it melted Lu in place of Tm, and only the DFT relaxation tells the two apart. There Tm is trivalent, with its 4f electrons held in the core, so their levels are left out of the gap.", "check_against_measurements": "This method missed its check: for six elements, differences between mean shifts were 0.32 V off, where 0.25 was allowed and predicting no change gives 0.44. That supports a large change's direction, and not its size. The other quantities are unchecked. No measured shift was compared for Nb. No measured shift was compared for Tm.", "limits": "There is no silicon channel, gate metal or fixed charge, and the layer was put at the interface by hand. The potentials have no explicit long-range electrostatics. PET-MAD's energies favour large dipoles more than r²SCAN's do, so it probably exaggerates differences between layers. The slab's free faces can set its gap. The melt's height is fixed by an assumed volume for each oxide, which the added thickness mostly repeats.", "note": "This is one small glass. Its step scatters from glass to glass by 0.6 to 1.2 V, depending on the layer, so only the mean of many is a prediction. A state's shares are as our DFT code divides it among the atoms, and another division would give other shares.", "caution": "Some of these results are doubtful; see the notes after them.", "zero_of_the_shifts": "The blank only adds HfO₂ to HfO₂, which should shift nothing, yet its vacuum step lies 0.26 ± 0.05 V from that of the stack with no layer, for an unknown cause. So the zero of these shifts is unsure by about that much, and those from the blank were mostly more negative than the measured ones. This layer's mean shift is negative from the blank and positive from the stack with no layer, so the calculation doesn't show which way it moves a threshold.", "threshold_shift_of_all_cells_V": {"mean": -0.153, "standard_error": 0.073, "cells": 128, "mean_from_the_stack_with_no_layer": 0.112}, "r2SCAN": {"vacuum_step_hafnia_less_silica_eV": -2.053, "slab_gap_eV": 2.357, "highest_filled_state_shares": {"O": 0.92, "Si": 0.02, "Hf": 0.0, "Nb": 0.0, "Tm": 0.06}, "lowest_empty_state_shares": {"O": 0.35, "Si": 0.0, "Hf": 0.05, "Nb": 0.58, "Tm": 0.01}, "threshold_shift_V": 0.951, "largest_force_left_eV_per_angstrom": 0.09, "dopants": {"Nb": {"effective_coordination_number": 4.49, "oxygen_bond_angstrom": 1.908, "share_of_its_oxygens_on_Si": 0.24, "share_of_its_oxygens_on_Hf": 0.47}, "Tm": {"effective_coordination_number": 5.19, "oxygen_bond_angstrom": 2.186, "share_of_its_oxygens_on_Si": 0.47, "share_of_its_oxygens_on_Hf": 0.26}}, "Si_O_Si_bridges": 42, "oxygens_on_one_Si": 12, "O_O_bonds": 0}, "structure_from_the_learned_potentials": {"cell_angstrom": [10.5, 10.5, 29.0], "elements": "O Si O Si O O Si Si O Si O Si O O O O Si O O O O Si Si O O O Si O O O O O Si O O O O Si O O O O Si O O Si Si Si O O O Si O O Si O O O O O O Si Si O O O O O Si Si Si Si O O O O O Hf O Hf O Hf O O O O Hf O O O Hf O O O Hf Hf O O O O O Hf O O O Hf O O O O O Hf Hf Hf Hf Hf Hf O O Hf O O O O Hf Hf O Hf O O Hf O Hf O O O O Hf Hf Hf O O O O O Nb O Nb Tm Tm O O Tm O Tm Nb O O O O O O O O Nb O O O", "tags": "110001111000001110101000011001101010100010010100000011001001111111111100121211121111221212211211111221221222122112122122212212122222111122121211111111111111111111111111", "positions_angstrom": [[2.436, 9.983, 12.838], [6.938, 2.516, 11.148], [5.775, 4.204, 5.393], [0.482, 7.724, 6.037], [7.397, 4.171, 7.403], [2.823, 3.406, 9.73], [6.598, 10.098, 11.402], [4.552, 7.888, 11.567], [6.15, 3.74, 11.744], [7.151, 4.893, 5.956], [1.87, 5.605, 8.272], [2.647, 4.184, 8.282], [4.549, 8.046, 6.295], [10.038, 4.964, 7.268], [6.939, 2.525, 9.494], [7.571, 5.295, 10.0], [6.541, 6.484, 9.595], [0.224, 9.252, 5.492], [7.64, 7.675, 9.538], [6.677, 8.81, 7.407], [6.274, 1.126, 11.719], [1.114, 0.074, 5.945], [10.056, 5.0, 5.637], [2.691, 8.866, 8.198], [0.391, 0.531, 7.313], [9.716, 3.775, 9.939], [2.42, 2.052, 10.579], [0.072, 7.45, 7.612], [1.223, 1.496, 5.164], [10.155, 6.171, 9.76], [1.25, 1.539, 13.915], [8.544, 4.627, 5.132], [2.564, 9.581, 9.679], [0.797, 4.043, 5.156], [2.794, 0.722, 9.655], [3.434, 2.932, 5.448], [6.779, 10.048, 9.788], [5.918, 7.465, 6.926], [4.088, 4.281, 7.547], [10.306, 6.548, 5.154], [4.845, 4.457, 14.276], [8.363, 1.619, 7.498], [0.286, 5.98, 8.293], [0.876, 2.165, 11.124], [2.669, 10.062, 5.998], [6.123, 4.274, 15.144], [9.507, 0.617, 8.12], [7.537, 9.067, 8.753], [5.611, 6.534, 8.218], [2.092, 7.518, 5.985], [8.942, 9.605, 8.225], [4.738, 3.371, 6.351], [8.55, 2.328, 11.633], [9.715, 1.101, 9.618], [7.131, 2.637, 7.888], [1.788, 3.089, 7.41], [7.96, 9.557, 12.148], [5.706, 2.26, 7.121], [6.842, 6.506, 5.989], [2.15, 2.905, 16.384], [3.638, 8.668, 10.482], [9.839, 2.324, 10.634], [2.704, 1.011, 13.291], [5.45, 6.677, 10.78], [3.227, 1.837, 11.99], [3.969, 6.994, 12.717], [10.435, 9.537, 13.136], [1.174, 9.497, 10.55], [1.222, 9.109, 12.158], [9.113, 5.175, 10.519], [1.808, 2.898, 5.773], [3.081, 8.616, 6.632], [3.895, 2.984, 18.205], [2.108, 8.993, 23.863], [5.584, 3.312, 16.406], [5.608, 8.991, 23.859], [5.533, 0.173, 19.927], [1.886, 9.555, 18.308], [3.546, 8.421, 18.587], [3.859, 2.594, 23.426], [7.498, 3.078, 18.077], [3.802, 1.584, 19.775], [7.727, 0.38, 18.046], [4.105, 5.491, 18.12], [3.861, 4.063, 22.035], [7.361, 4.062, 22.044], [5.637, 4.128, 18.46], [2.117, 6.55, 23.808], [9.278, 5.841, 16.882], [0.358, 4.066, 22.047], [7.358, 2.589, 23.43], [9.081, 0.081, 20.207], [5.682, 2.689, 19.9], [9.108, 6.549, 23.815], [3.967, 6.732, 19.691], [0.387, 1.801, 19.771], [0.393, 8.333, 18.704], [1.315, 7.553, 12.194], [5.683, 7.996, 19.661], [2.112, 3.742, 23.855], [7.363, 1.337, 21.844], [5.284, 9.561, 18.205], [3.867, 6.592, 21.849], [0.351, 1.34, 21.849], [0.341, 3.577, 18.389], [5.611, 5.181, 22.332], [0.356, 9.312, 22.05], [7.362, 6.59, 21.853], [8.883, 5.436, 20.108], [3.857, 9.311, 22.043], [9.107, 3.741, 23.863], [9.034, 4.392, 18.459], [2.251, 4.352, 18.4], [3.86, 7.843, 23.436], [4.059, 1.816, 16.379], [0.358, 7.845, 23.443], [9.109, 5.182, 22.339], [2.148, 0.169, 20.168], [5.61, 1.298, 23.795], [7.359, 7.842, 23.44], [3.858, 1.337, 21.844], [9.085, 2.702, 19.959], [7.361, 9.309, 22.045], [5.61, 6.547, 23.809], [9.302, 9.587, 18.419], [0.357, 2.594, 23.433], [2.146, 2.77, 19.938], [5.61, 10.425, 22.326], [0.361, 6.592, 21.858], [9.107, 8.993, 23.868], [2.107, 10.429, 22.332], [5.606, 3.74, 23.856], [7.247, 6.746, 19.836], [2.348, 5.495, 20.068], [0.071, 4.18, 14.405], [8.13, 7.965, 18.581], [2.107, 1.302, 23.8], [9.107, 10.429, 22.333], [7.441, 1.566, 19.701], [2.112, 5.182, 22.333], [5.538, 9.084, 12.047], [9.105, 1.299, 23.806], [1.494, 5.884, 17.265], [6.212, 8.289, 16.858], [1.635, 8.74, 16.443], [7.677, 7.2, 16.608], [2.479, 4.478, 12.317], [0.636, 2.666, 15.27], [7.51, 1.653, 16.169], [4.445, 4.924, 12.318], [9.329, 5.379, 12.132], [9.651, 2.094, 16.13], [8.738, 5.299, 14.251], [0.365, 0.506, 18.189], [1.034, 5.686, 12.85], [8.718, 9.229, 13.811], [8.093, 0.082, 14.797], [6.833, 5.716, 15.532], [7.059, 5.682, 18.085], [8.118, 7.517, 14.49], [0.251, 6.713, 14.741], [7.489, 3.477, 14.708], [5.605, 0.584, 16.691], [3.516, 0.457, 17.953], [0.496, 7.239, 16.475], [5.606, 5.412, 20.202], [3.702, 1.194, 14.551], [9.266, 8.5, 16.482]]}, "structure_after_r2SCAN": {"cell_angstrom": [10.5, 10.5, 29.0], "elements": "O Si O Si O O Si Si O Si O Si O O O O Si O O O O Si Si O O O Si O O O O O Si O O O O Si O O O O Si O O Si Si Si O O O Si O O Si O O O O O O Si Si O O O O O Si Si Si Si O O O O O Hf O Hf O Hf O O O O Hf O O O Hf O O O Hf Hf O O O O O Hf O O O Hf O O O O O Hf Hf Hf Hf Hf Hf O O Hf O O O O Hf Hf O Hf O O Hf O Hf O O O O Hf Hf Hf O O O O O Nb O Nb Tm Tm O O Tm O Tm Nb O O O O O O O O Nb O O O", "tags": "110001111000001110101000011001101010100010010100000011001001111111111100121211121111221212211211111221221222122112122122212212122222111122121211111111111111111111111111", "positions_angstrom": [[2.523, 9.923, 12.782], [7.002, 2.47, 11.149], [5.775, 4.204, 5.393], [0.482, 7.724, 6.037], [7.397, 4.171, 7.403], [2.874, 3.424, 9.714], [6.634, 10.056, 11.424], [4.545, 7.903, 11.548], [6.241, 3.713, 11.74], [7.151, 4.893, 5.956], [1.87, 5.605, 8.272], [2.647, 4.184, 8.282], [4.549, 8.046, 6.295], [10.038, 4.964, 7.268], [6.961, 2.494, 9.497], [7.578, 5.29, 9.985], [6.558, 6.486, 9.58], [0.224, 9.252, 5.492], [7.659, 7.666, 9.52], [6.677, 8.81, 7.407], [6.344, 1.09, 11.759], [1.114, 0.074, 5.945], [10.056, 5.0, 5.637], [2.691, 8.866, 8.198], [0.391, 0.531, 7.313], [9.717, 3.762, 9.916], [2.467, 2.057, 10.528], [0.072, 7.45, 7.612], [1.223, 1.496, 5.164], [10.163, 6.167, 9.758], [1.363, 1.52, 13.832], [8.544, 4.627, 5.132], [2.62, 9.636, 9.634], [0.797, 4.043, 5.156], [2.858, 0.768, 9.558], [3.434, 2.932, 5.448], [6.768, 10.019, 9.805], [5.918, 7.465, 6.926], [4.088, 4.281, 7.547], [10.306, 6.548, 5.154], [4.873, 4.471, 14.149], [8.363, 1.619, 7.498], [0.286, 5.98, 8.293], [0.924, 2.161, 11.071], [2.669, 10.062, 5.998], [6.2, 4.327, 14.95], [9.507, 0.617, 8.12], [7.537, 9.067, 8.753], [5.611, 6.534, 8.218], [2.092, 7.518, 5.985], [8.942, 9.605, 8.225], [4.738, 3.371, 6.351], [8.611, 2.297, 11.633], [9.723, 1.086, 9.617], [7.131, 2.637, 7.888], [1.788, 3.089, 7.41], [8.01, 9.49, 12.12], [5.706, 2.26, 7.121], [6.842, 6.506, 5.989], [2.315, 2.971, 16.208], [3.699, 8.734, 10.447], [9.88, 2.314, 10.612], [2.797, 0.957, 13.205], [5.471, 6.692, 10.772], [3.304, 1.784, 11.906], [3.873, 6.967, 12.623], [10.517, 9.62, 13.046], [1.224, 9.611, 10.488], [1.266, 9.144, 12.06], [9.121, 5.164, 10.493], [1.808, 2.898, 5.773], [3.081, 8.616, 6.632], [4.052, 3.054, 18.022], [2.272, 9.049, 23.628], [5.734, 3.35, 16.224], [5.773, 9.046, 23.624], [5.69, 0.223, 19.713], [2.024, 9.619, 18.057], [3.667, 8.486, 18.41], [4.024, 2.649, 23.19], [7.645, 3.156, 17.885], [3.947, 1.644, 19.554], [7.904, 0.477, 17.813], [4.264, 5.561, 17.896], [4.026, 4.119, 21.799], [7.525, 4.117, 21.808], [5.789, 4.185, 18.264], [2.282, 6.606, 23.573], [9.395, 5.898, 16.638], [0.522, 4.122, 21.812], [7.522, 2.644, 23.195], [9.25, 0.132, 19.966], [5.839, 2.74, 19.697], [9.272, 6.605, 23.58], [4.122, 6.787, 19.461], [0.54, 1.852, 19.54], [0.528, 8.383, 18.407], [1.286, 7.591, 11.992], [5.839, 8.049, 19.414], [2.276, 3.797, 23.62], [7.527, 1.392, 21.609], [5.396, 9.621, 17.996], [4.031, 6.647, 21.614], [0.515, 1.396, 21.614], [0.497, 3.636, 18.174], [5.776, 5.236, 22.096], [0.52, 9.367, 21.814], [7.526, 6.645, 21.618], [9.042, 5.499, 19.867], [4.021, 9.367, 21.808], [9.271, 3.796, 23.628], [9.196, 4.452, 18.228], [2.401, 4.409, 18.176], [4.024, 7.898, 23.201], [4.205, 1.876, 16.191], [0.522, 7.9, 23.208], [9.273, 5.237, 22.104], [2.29, 0.223, 19.943], [5.774, 1.353, 23.56], [7.523, 7.897, 23.204], [4.022, 1.392, 21.608], [9.248, 2.762, 19.744], [7.525, 9.364, 21.81], [5.774, 6.603, 23.574], [9.437, 9.671, 18.136], [0.521, 2.649, 23.198], [2.293, 2.824, 19.722], [5.774, 10.481, 22.091], [0.525, 6.648, 21.622], [9.271, 9.048, 23.632], [2.271, 10.484, 22.097], [5.77, 3.795, 23.621], [7.408, 6.816, 19.602], [2.507, 5.55, 19.846], [0.239, 4.238, 14.273], [8.307, 8.029, 18.353], [2.271, 1.357, 23.565], [9.271, 10.484, 22.098], [7.604, 1.632, 19.477], [2.276, 5.238, 22.098], [5.566, 9.048, 12.081], [9.269, 1.354, 23.571], [1.628, 5.946, 17.051], [6.336, 8.36, 16.664], [1.814, 8.803, 16.202], [7.772, 7.253, 16.397], [2.541, 4.4, 12.21], [0.778, 2.716, 15.13], [7.627, 1.758, 15.959], [4.493, 4.91, 12.154], [9.379, 5.376, 12.088], [9.772, 2.199, 15.994], [8.872, 5.334, 14.186], [0.524, 0.569, 17.942], [1.161, 5.713, 12.711], [8.842, 9.246, 13.765], [8.18, 0.134, 14.663], [6.871, 5.766, 15.371], [7.196, 5.757, 17.872], [8.188, 7.51, 14.374], [0.359, 6.811, 14.563], [7.58, 3.552, 14.521], [5.754, 0.661, 16.536], [3.642, 0.52, 17.738], [0.647, 7.327, 16.289], [5.769, 5.472, 19.984], [3.834, 1.138, 14.427], [9.392, 8.616, 16.209]]}, "notes_on_the_results": {"known_limit": "Where our DFT code holds a lanthanide's 4f shell in the core, it uses pslibrary's PAW files with an added f projector. That projector was set by agreement with VASP, so a repeat in VASP isn't wholly independent. "}, "run_times": ["melt and quench of 2 cells with the learned potential PET-MAD, 64 runs (168 atoms): 2,195 to 6,364 s each on 4 vCPUs (AMD EPYC, Intel Xeon).", "r²SCAN relaxation in our DFT code, 128 runs (168 atoms): 156 to 834 s each on 16 vCPUs (AMD EPYC, Intel Xeon).", "HSE06 single point in our DFT code, 4 runs (168 atoms): 662 to 961 s each on 16 vCPUs (AMD EPYC)."]}